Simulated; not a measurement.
{"formula": "FeCO3", "space_group": "R-3c", "property": "the electronic and static permittivities, Born charges and optical vibrations at Γ", "method": {"name": "the dielectric response, starting from the crystal as relaxed in r²SCANh", "program": "our DFT code", "run_in": "r²SCAN, with HSE06's ε∞", "as_run": ["A magnet's response isn't set up here in r²SCANh, so the crystal was relaxed again in r²SCAN. Its cell is then 0.1% larger, and its gap on the k-mesh is 1.03 eV."], "in_general": "Perturbation theory gives the electronic permittivity and, except in most magnets, the Born charges. Where it can't take the ground state's functional, another stands in. Harmonic vibrations give the ions' part. Against measurements, r²SCAN's electronic permittivity was typically 5% off (HSE06's 2%), at worst 31% high or 66% low, and the top frequency 3%. Across 120 crystals, r²SCAN's static permittivity was typically 4% off below 20, and 21% above. Our DFT code gives the electrons' response and force constants. A repeat uses VASP. Our own scripts take slopes where runs give only forces or Berry phases, impose symmetry and sum rules, find the modes, and apply Gonze and Lee's formulas.", "caveats": ["Our DFT code calculated the vibrations at Γ and the Born charges in r²SCAN, from the forces and the Berry phases with atoms moved, for the relaxed crystal, in its magnetic order and averaged over that order's domains. Perturbation theory here doesn't take that functional with spin, so the electronic permittivity is HSE06's, on the same structure. In our tests HSE06's electronic permittivity was 5% below the measured one in MnO, and 7 to 25% below PBEsol+U's in four oxides."]}, "notes": ["A magnet's response isn't set up here in r²SCANh, so the crystal was relaxed again in r²SCAN. Its cell is then 0.1% larger, and its gap on the k-mesh is 1.03 eV.", "Our DFT code calculated the vibrations at Γ and the Born charges in r²SCAN, from the forces and the Berry phases with atoms moved, for the relaxed crystal, in its magnetic order and averaged over that order's domains. Perturbation theory here doesn't take that functional with spin, so the electronic permittivity is HSE06's, on the same structure. In our tests HSE06's electronic permittivity was 5% below the measured one in MnO, and 7 to 25% below PBEsol+U's in four oxides."], "structure": {"cell": {"a": 4.675, "c": 15.28}, "sites": [["Fe", "6b", 0, 0, 0], ["C", "6a", 0, 0, 0.25], ["O", "18e", 0.2741, 0, 0.25]], "relaxed_in": "r²SCANh", "starting_structure": "a measured one from the Crystallography Open Database"}, "values": {"electronic_permittivity": "3.22 (in HSE06, on the structure from r²SCAN)", "static_permittivity": 7.9, "refractive_index": "1.795 (in HSE06, on the structure from r²SCAN)", "birefringence": "0.225 (in HSE06, on the structure from r²SCAN)", "lowest_optical_vibration_at_Γ_in_cm⁻¹": "184 (in r²SCAN)", "highest_vibration_at_Γ_without_the_longitudinal_shift_in_cm⁻¹": "1393 (in r²SCAN)", "highest_vibration_at_Γ_with_the_longitudinal_shift_in_cm⁻¹": 1571}, "notes_on_the_results": {"notes": ["Electronic permittivity ε∞, with the ions held: 3.49 in the plane of a and b and 2.70 along c, with a mean of 3.22. Well below the gap and above the vibrations, the mean gives a refractive index of 1.795, and the birefringence is 0.225, with the lower index for a field along c.", "Born charges in e, as means over directions: Fe +2.47, C +2.48 (principal values +0.35, +3.54 and +3.54), O −1.65 (principal values −2.74, −1.46 and −0.75).", "Static permittivity, with the ions free and the cell held: 8.60 in the plane of a and b and 6.48 along c, with a mean of 7.89. Of the 4.67 that the ions add to the mean, 1.43 comes from the vibration at 306 cm⁻¹ (kinetic energy 64% O and 30% Fe), 0.99 from that at 214 cm⁻¹ (62% Fe and 38% O) and 0.95 from that at 189 cm⁻¹ (58% O and 37% Fe). The lowest vibration that adds 0.1 or more is at 184 cm⁻¹ (60% Fe and 39% O), and adds 0.36. The polar vibrations' mean frequency, weighted by what each adds and taken over inverse squares, is 247 cm⁻¹.", "Optical vibrations at Γ, without the longitudinal shift, run from 184 to 1393 cm⁻¹, and number 27. The lowest one's kinetic energy is 60% Fe and 39% O, and the highest one's 74% C and 26% O. With the field that a long polar wave brings, the highest frequency in any direction is 1571 cm⁻¹.", "For comparison, the crystal was relaxed again and calculated wholly in PBEsol, with a U of 3.5 eV on Fe. Its volume there is 0.6% larger. That gives a mean electronic permittivity of 3.62 and a static one of 8.37, with the lowest vibration at 178 cm⁻¹."]}, "run_times": {"this_calculation": ["Our DFT code, r²SCAN single point, 3 runs (spin-polarised): from 38 s (20 atoms, 48 k-points) to 1.7 min (20 atoms, 200 k-points) on 16 vCPUs, summing to 3.2 min.", "Our DFT code, r²SCAN relaxation (20 atoms, 48 k-points, spin-polarised, 7 steps): 2.0 min on 16 vCPUs (Intel Xeon).", "Our DFT code, r²SCAN single point with band energies, 3 runs (10 atoms, 400 k-points, spin-polarised): from 26 s (bands at 34 k-points) to 2.4 min (bands at 327 k-points) on 16 vCPUs, summing to 3.5 min.", "Our DFT code, r²SCAN finite-difference Γ-point phonons with their ground state, with its SCF unconverged (10 atoms, 245 k-points, spin-polarised): 52 s on 16 vCPUs (AMD EPYC).", "Our DFT code, r²SCAN finite-difference Γ-point phonons with their ground state (10 atoms, 245 k-points, spin-polarised): 8.8 min on 16 vCPUs (AMD EPYC).", "Our DFT code, r²SCAN single point with Berry-phase polarisation, with its SCF unconverged (10 atoms, 448 k-points, spin-polarised): 69 s on 16 vCPUs (AMD EPYC).", "Our DFT code, r²SCAN single point with Berry-phase polarisation, 16 runs (10 atoms, 448 k-points, spin-polarised): 83 s to 6.5 min each on 16 vCPUs, summing to 55 min.", "Our DFT code, HSE06 single point (10 atoms, 100 k-points, spin-polarised): 3.2 min on 16 vCPUs (AMD EPYC).", "Our DFT code, HSE06 DFPT permittivity and Born charges with their ground state (10 atoms, 100 k-points, spin-polarised): 8.2 min on 16 vCPUs (AMD EPYC).", "Our DFT code, PBEsol+U single point, 4 runs (20 atoms, spin-polarised): from 21 s (36 k-points, light settings) to 96 s (48 k-points) on 4 vCPUs (Intel Xeon), summing to 3.4 min.", "Our DFT code, PBEsol+U single point, 2 runs (spin-polarised): 8 s (10 atoms, 400 k-points) and 70 s (20 atoms, 200 k-points) on 16 vCPUs.", "Our DFT code, PBEsol+U search for the lowest filling of the orbitals, 2 runs (20 atoms, 12 k-points, spin-polarised, light settings): 16 to 65 s each on 4 vCPUs (Intel Xeon).", "Our DFT code, PBEsol+U relaxation (20 atoms, 48 k-points, spin-polarised, 8 steps): 52 s on 16 vCPUs (AMD EPYC).", "Our DFT code, PBEsol+U single point with band energies, 3 runs (10 atoms, 400 k-points, spin-polarised): from 11 s (bands at 327 k-points) to 22 s (bands at 17 k-points) on 16 vCPUs, summing to 55 s.", "Our DFT code, PBEsol+U DFPT Γ-point phonons, permittivity and Born charges with their ground state (10 atoms, 144 k-points, spin-polarised): 7.7 min on 16 vCPUs (Intel Xeon).", "Together these used 26 vCPU-hours."]}}